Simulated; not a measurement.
{"formula": "Pd2TiIn", "space_group": "Fm-3m", "property": "relaxed structure and ground state", "method": {"name": "r²SCAN0", "program": "dft", "in_general": "The crystal is relaxed with density functional theory in a plane-wave PAW code, using r²SCAN0, a hybrid of r²SCAN with a quarter of exact exchange, with spin. DFT starts from a learned potential's guess (PET-MAD or PET-OMat) where that lies near the starting structure, and from the starting structure too where the guess goes far. A few collinear magnetic orders are tried wherever a moment survives, and the relaxation keeps the starting symmetry unless such an order lowers it. All this is at 0 K, for perfectly ordered crystals, without zero-point energy, spin–orbit coupling, a Hubbard U or long-range dispersion forces. Here r²SCAN relaxes each crystal first and searches its magnetic orders. r²SCAN0 then relaxes it again on a coarser k-mesh, and its energy is corrected to the usual mesh by the change that r²SCAN shows between the two. In HSE06, where we tested it, that leaves an error of about 2 meV per atom in an insulator, and up to 20 in a metal. Where both functionals give a crystal no moments and a gap of over 0.15 eV, and r²SCAN shows that the coarser mesh displaces its structure, that is corrected in the same way."}, "notes": ["r²SCAN0 began from r²SCAN's result, and ran on a coarser k-mesh. Its energy is corrected to the usual mesh by the change that r²SCAN shows between the two, which in a metal leaves it uncertain by 5 to 20 meV per atom."], "caution": "Some of these results are doubtful; see the notes after them.", "structure": {"cell": {"a": 6.396}, "sites": [["Pd", "8c", 0.25, 0.25, 0.25], ["Ti", "4a", 0, 0, 0], ["In", "4b", 0.5, 0.5, 0.5]], "relaxed_in": "r²SCAN0", "starting_structure": "a calculated one from the Materials Cloud three-dimensional crystals database, as copied in the data set Massive Atomic Diversity", "before_relaxation": {"space_group": "Fm-3m", "cell": {"a": 6.359}, "sites": [["Pd", "8c", 0.25, 0.25, 0.25], ["Ti", "4a", 0, 0, 0], ["In", "4b", 0.5, 0.5, 0.5]]}}, "values": {"volume_Å3_per_atom": 16.35, "density_g_per_cm3": 9.53, "band_gap_eV": 0.0, "magnetic_order": "ferromagnetic", "net_spin_moment_μB_per_formula_unit": 1.26, "largest_atomic_spin_moment_μB": 0.98}, "notes_on_the_results": {"notes": ["Relaxed Pd₂TiIn: space group Fm-3m, 4 atoms in the primitive cell, 16.35 Å³ per atom, 9.53 g/cm³", "Neighbours: Pd has 4 In at 2.77 Å, 4 Ti at 2.77 Å and 6 Pd at 3.20 Å. Ti has 8 Pd at 2.77 Å and 6 In at 3.20 Å. In has 8 Pd at 2.77 Å and 6 Ti at 3.20 Å.", "Formation energy: −0.761 eV per atom, from fcc Pd (space group Fm-3m, ferromagnetic in the lowest state that our search found in r²SCAN0, unlike the real metal), ω-Ti (space group P6/mmm; r²SCAN0 puts this form 25 meV per atom lower than hcp Ti) and tetragonal In (space group I4/mmm).", "Magnetism: ferromagnetic, with a net moment of 1.26 μB per formula unit (μ₀M = 0.224 T). The moments within atomic spheres, whose radii are about 0.4 of each atom's shortest bond and so grow with it, are Pd 0.04, Ti 0.98 μB. r²SCAN gives smaller moments or none. These came from a start with parallel high spins in r²SCAN0, which ended 23 meV per atom below its run from r²SCAN's state, before any atom moved. Opposed spins of that size weren't tried, so they may lie lower.", "The d or f electrons can settle in several states. Started with a U on them, they end 23 meV per atom lower than from the usual start, before r²SCAN0 moves any atom, and that state is given. The U itself isn't in the result. In a magnetic alloy or element, r²SCAN0 has several states of the d orbitals, and one of lower symmetry may lie below this one. In our tests in HSE06 one did in four of eight such metals, by 0.04 to 0.21 eV per atom.", "r²SCAN had relaxed the crystal to 16.39 Å³ per atom.", "Band gap (r²SCAN0): none, so it is a metal."], "on_the_method": {"caveats": ["The U itself isn't in the result. In a magnetic alloy or element, r²SCAN0 has several states of the d orbitals, and one of lower symmetry may lie below this one. In our tests in HSE06 one did in four of eight such metals, by 0.04 to 0.21 eV per atom."]}}, "run_times": {"this_calculation": ["r²SCAN single point, 16 runs: from 4 s (4 atoms, 8×8×8 k-mesh, light settings) to 13 s (8 atoms, 256 k-points, spin-polarised, light settings) on 4 vCPUs (AMD EPYC), summing to 2.0 min.", "r²SCAN relaxation, 3 runs (4 atoms, 4 steps): from 8 s (8×8×8 k-mesh, spin-polarised) to 12 s (15×15×15 k-mesh) on 4 vCPUs (AMD EPYC), summing to 29 s.", "r²SCAN0 single point, 3 runs (4 atoms, 7×7×7 k-mesh): from 50 s to 1.7 min (spin-polarised) on 16 vCPUs, summing to 4.0 min.", "r²SCAN0 relaxation (4 atoms, 7×7×7 k-mesh, spin-polarised, 4 steps): 4.4 min on 16 vCPUs (AMD EPYC).", "Together these used 2.4 vCPU-hours."]}}